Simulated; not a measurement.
{"formula": "BaTaVO6", "space_group": "P3", "property": "band gap under pressure", "method": {"name": "r²SCAN, from cells of slightly less and more volume with the shape and atoms relaxed, at 0 K", "program": "dft", "known_error": "In our tests of r²SCAN on nine mostly stiff crystals without moments, the gap's dE/d ln V was on average 1.0 eV from the measured one and its dE/dP 7 meV per GPa, though a soft crystal's error per GPa can be many times that."}, "notes": ["The slopes leave out spin–orbit coupling, which can change them.", "The remaining notes are on the crystal's structure and ground state.", "In our tests on thirteen oxides of pentavalent V, the gap in r²SCAN was from 13% narrower than the measured one to 30% wider, and more often wider."], "caution": "Some of these results are doubtful; see the notes after them.", "structure": {"cell": {"a": 5.196, "c": 5.696}, "sites": [["Ba", "1a", 0, 0, 0], ["Ta", "1b", "1/3", "2/3", 0.4582], ["V", "1c", "2/3", "1/3", 0.5405], ["O", "3d", 0.398, 0.0158, 0.3049], ["O", "3d", 0.4083, 0.3977, 0.6917]], "relaxed_in": "r²SCAN", "starting_structure": "a calculated one from the Alexandria database"}, "values": {"gap_slope_with_pressure_meV_per_GPa": -9.3, "gap_slope_with_log_volume_eV": 0.77, "least_direct_gap_slope_with_log_volume_eV": 0.65, "hydrostatic_bulk_modulus_GPa": 83.0}, "ground_state": {"method": "r²SCAN", "program": "dft", "energy_above_hull_meV_per_atom": 78, "band_gap_eV": 2.91, "band_gap_with_spin_orbit_eV": 2.9, "magnetic_order": "none"}, "notes_on_the_results": {"notes": ["With 2% less and more volume (steps of 0.02 in ln V), and the shape and atoms relaxed, the pressure changes by +1.72 and −1.60 GPa, which is a bulk modulus of 83.0 GPa. Each 1% of volume changes a by 0.17% and c by 0.66%.", "The r²SCAN gap changes by −13 meV when squeezed and by +18 meV when stretched, so dE/d ln V is 0.77 eV and dE/dP is −9.3 meV per GPa.", "The least direct gap changes by −12 meV when squeezed and by +15 meV when stretched, so its dE/d ln V is 0.65 eV and its dE/dP is −7.9 meV per GPa.", "A slope of under 1 eV in the volume is within the method's error, so even its sign is unsure."]}, "run_times": {"this_property": ["r²SCAN relaxation in a fixed cell, 5 runs (9 atoms, 7×7×7 k-mesh): from 9 s (2 steps) to 14 s (6 steps) on 16 vCPUs (AMD EPYC), summing to 58 s.", "r²SCAN single point with band energies, 3 runs (9 atoms, 81 k-points): from 9 s (bands at 49 k-points) to 10 s (bands at 50 k-points) on 4 vCPUs (AMD EPYC), summing to 28 s.", "Together these used 17 vCPU-minutes."]}}